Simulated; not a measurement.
{"formula": "Ta2Rh2InSb", "space_group": "I-42d", "property": "electric field gradients and quadrupole couplings", "method": {"name": "r²SCAN", "program": "dft", "known_error": "In our tests on 74 crystals, 83 quadrupole couplings of various elements lay typically 10% from the measured ones, and within 25% four times in five, though small ones can be far off."}, "notes": ["The gradients are for atoms at rest. Vzz is the tensor's principal value of largest size. A coupling is the size of eQVzz/h, for the isotope's tabulated quadrupole moment Q (Stone, IAEA, INDC(NDS)-0833, 2021).", "Spin–orbit coupling is left out, which can move the gradients at and beside Ta, In and Sb. In our tests it moved some heavy elements' by next to nothing, and Bi's in Bi₂Se₃ by over half.", "The remaining notes are on the crystal's structure and ground state.", "In an intermetallic compound, boride, carbide or silicide of a transition metal, the gap in r²SCAN can be too wide as well as too narrow."], "caution": "Some of these results are doubtful; see the notes after them.", "values": {"sites": {"Ta": {"Vzz_1e21_V_per_m2": 6.62, "asymmetry": 0.97, "isotope": "181Ta", "quadrupole_coupling_size_MHz": 507, "highest_NQR_line_MHz": 97.6}, "Rh": {"Vzz_1e21_V_per_m2": 3.03, "asymmetry": 0.89}, "In": {"Vzz_1e21_V_per_m2": -1.02, "asymmetry": 0.0, "isotope": "115In", "quadrupole_coupling_size_MHz": 19.0, "highest_NQR_line_MHz": 3.17}, "Sb": {"Vzz_1e21_V_per_m2": 1.28, "asymmetry": 0.0, "Vzz_axis": "along c", "isotope": "121Sb", "quadrupole_coupling_size_MHz": 16.8, "highest_NQR_line_MHz": 5.03}}}, "structure": {"cell": {"a": 6.15, "c": 12.325}, "sites": [["Ta", "8c", 0, 0, 0.2463], ["Rh", "8d", 0.2592, 0.25, 0.125], ["In", "4a", 0, 0, 0], ["Sb", "4b", 0, 0, 0.5]], "relaxed_in": "r²SCAN", "starting_structure": "a calculated one from the Open Quantum Materials Database"}, "ground_state": {"method": "r²SCAN", "program": "dft", "energy_above_hull_meV_per_atom": 19, "magnetic_order": "none"}, "notes_on_the_results": {"notes": ["By Löwdin's projections, Sb's p orbital along the axis of Vzz holds 1.19 electrons, and the two across it 1.19 each on average. These counts move charge from anions to cations, so they compare only between sites with like neighbours, and to about 0.03 electron. In our tests an imbalance of under 0.2 electron followed the gradient poorly.", "Where the asymmetry is near 1, Vzz's sign and axis say little."]}, "run_times": {"this_property": ["r²SCAN single point with electric field gradients (12 atoms, 200 k-points): 26 s on 4 vCPUs (AMD EPYC).", "r²SCAN single point (12 atoms, 200 k-points): 31 s on 4 vCPUs (AMD EPYC).", "Together these used 3.8 vCPU-minutes."]}}